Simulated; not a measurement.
{"formula": "CsCuHgSe2", "space_group": "Cmme", "property": "relaxed structure and formation energy", "method": {"name": "r²SCAN+rVV10", "program": "dft"}, "notes": ["A learned potential took the relaxation's first steps, and DFT finished it. No distortion of lower symmetry was looked for, except any that an order of spins or orbitals brings, so the crystal may be unstable against one.", "The values with spin–orbit coupling rest on a further run, with no atom moved. All the others leave it out.", "The hull is built from a list of measured and predicted phases of these elements, in the same method. Most of those were relaxed by a learned potential and then loosely by DFT, which in a few left the potential's cell as it was.", "In our tests the cohesive energies of 22 transition metals missed by 0.4 eV per atom on average, and a compound carries its elements' errors in proportion.", "Our list of phases has no other structure of this formula, so none was compared.", "r²SCAN+rVV10 puts Cu's and Ag's filled d levels too high, so such a compound's gap is typically 0.6 to 1.1 eV too narrow, and can close."], "structure": {"cell": {"a": 6.635, "b": 14.245, "c": 6.168}, "sites": [["Cs", "4g", 0, 0.25, 0.2474], ["Cu", "4c", 0, 0, 0], ["Hg", "4b", 0.25, 0, 0.5], ["Se", "8m", 0, 0.1109, 0.7398]], "relaxed_in": "r²SCAN+rVV10", "before_relaxation": {"source": "a calculated one from the Alexandria database", "space_group": "Cmme", "cell": {"a": 7.109, "b": 14.411, "c": 6.291}, "sites": [["Cs", "4g", 0, 0.25, 0.244], ["Cu", "4c", 0, 0, 0], ["Hg", "4b", 0.25, 0, 0.5], ["Se", "8m", 0, 0.1064, 0.733]]}}, "values": {"formation_energy_eV_per_atom": -0.622, "energy_above_hull_meV_per_atom": 54, "cohesive_energy_eV_per_atom": 2.83, "band_gap_eV": 1.48, "gap_is_direct": false, "least_direct_gap_eV": 1.81, "density_g_per_cm3": 6.32, "volume_Å3_per_atom": 29.15, "magnetic_order": "none", "formation_energy_with_spin_orbit_eV_per_atom": -0.626, "band_gap_with_spin_orbit_eV": 1.47, "least_direct_gap_with_spin_orbit_eV": 1.79, "dimensions_of_bonding": 3, "is_polar": false, "nearest_neighbours_Å": {"Cu–Se": 2.25, "Hg–Se": 2.73, "Cs–Se": 3.63}, "neighbours": {"Cs": "8 Se (2 at 3.63, 2 at 3.71 and 4 at 3.87 Å) and 2 Cu at 3.87 Å [CsSe₈ cube]", "Cu": "2 Se at 2.25 Å (180° apart)", "Hg": "4 Se at 2.73 Å and 2 Hg at 3.32 Å [HgSe₄ tetrahedron, angles 105 to 114°]", "Se": "1 Cu at 2.25 Å, 2 Hg at 2.73 Å and 4 Cs (1 at 3.63, 1 at 3.71 and 2 at 3.87 Å)"}, "shortest_distances_of_other_pairs_Å": {"Cu–Cu": 3.32, "Cu–Hg": 3.5}, "lowest_mixture_of_other_formulas": [{"formula": "Cs2Hg3Se4", "space_group": "Ibam", "share_of_atoms": 0.6, "formation_energy_eV_per_atom": -0.754, "structure_is_from": "the Materials Project"}, {"formula": "CsCu2Se2", "space_group": "I4/mmm", "share_of_atoms": 0.333, "formation_energy_eV_per_atom": -0.67, "structure_is_by_analogy": true}, {"formula": "Cu", "share_of_atoms": 0.067}], "energy_above_that_mixture_meV_per_atom": 54}, "notes_on_the_results": {"notes": ["Through its 4 Se, Hg shares edges with 2 Hg. That count leaves out Cs and Cu.", "The formation energy is relative to bcc Cs, fcc Cu, solid Hg and trigonal Se.", "No moments survive from a start with parallel spins.", "The band gap is indirect, from the zone-boundary point k = (0, 0, 0.5) to Γ. The least direct gap lies at a point near k = (0.58, 0, 0.49). Here k is in the reciprocal axes of the conventional cell."], "on_the_method": {"known_error": "On compounds with a large volume per atom in our tests, it missed measured formation enthalpies by 0.06 eV per atom and volumes by 1.7% on average. Its competing phases and elements may have used any of our builds. Put on one zero, their energies agreed within 0.13 meV per atom in nine of ten, but about one magnetic run in fifty ended in another state."}}, "run_times": {"relaxation_and_ground_state": ["The learned potential PET-MAD, first guess at the structure, which DFT may not use (10 atoms): 13 s on 4 vCPUs (AMD EPYC).", "r²SCAN+rVV10 single point, 3 runs (10 atoms): from 12 s (24 k-points) to 24 s (128 k-points) on 4 vCPUs (Intel Xeon), summing to 55 s.", "r²SCAN+rVV10 relaxation (10 atoms, 36 k-points, 5 steps): 23 s on 4 vCPUs (Intel Xeon).", "r²SCAN+rVV10 single point with band energies (10 atoms, 36 k-points, bands at 63 k-points): 9 s on 16 vCPUs (Intel Xeon).", "r²SCAN+rVV10 single point with band energies, 2 runs (10 atoms, 36 k-points): 20 s (bands at 25 k-points) and 26 s (bands at 22 k-points) on 4 vCPUs (Intel Xeon).", "r²SCAN+rVV10+SOC single point with band energies (10 atoms, 24 k-points, bands at 10 k-points): 10 s on 16 vCPUs (Intel Xeon).", "Together these used 14 vCPU-minutes."]}}